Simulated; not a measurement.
{"formula": "ScMgIn", "space_group": "P-62m", "property": "orbital make-up of the electronic states", "method": {"name": "r²SCAN, with Löwdin's projections of the states", "program": "our DFT code", "known_error": "In our tests on 61 crystals, our DFT code and VASP agreed within 0.05 eV on a centre and 1 point on a share nine times in ten, but another choice of orbitals often changes a share by 10 to 60% of itself, and typically moves a centre by 0.1 eV, or by 0.3 for an early metal's d and 0.7 for a metal's p."}, "notes": ["Our DFT code projects the states on free atoms' orbitals, made orthogonal by Löwdin's method, and our own script averages over energy, so counts and shares are approximate.", "A shell's centre is the mean energy of the middle 80% of its filled states, over all its element's atoms, and its marks are the means around their 10% and 90% points. Its count includes its share of the bonds, so a formally empty shell has one too.", "Energies are from the Fermi level, and states are counted down to −17 eV. A shell may have gaps between its marks, so its centre is a mean and needn't be a level. Weight in a distant band can pull a mark far out, and the centre too.", "Densities of states are of both spins, and are converged to about 5%, except beside narrow peaks and in dips. Those at the Fermi level are averaged over about 0.1 eV, so beside a steep edge they take in its tail.", "The rest of the states lies in shells that aren't named, such as most elements' outer s, or in no orbital, as between the atoms. Most metals' empty p shells aren't projected on, so their neighbours' counts and shares take in part of that weight.", "The d shell of Sc is wide enough to take in part of the neighbours' states, so its weight in the filled states and at the Fermi level can be too high.", "These states are calculated without spin–orbit coupling, which would split In 5p."], "structure": {"cell": {"a": 7.27, "c": 4.488}, "sites": [["Sc", "3f", 0.4375, 0, 0], ["Mg", "3g", 0.7568, 0, 0.5], ["In", "1a", 0, 0, 0], ["In", "2d", "1/3", "2/3", 0.5]], "relaxed_in": "r²SCAN", "starting_structure": "a calculated one from the Alexandria database"}, "values": {"filled_shells": {"Sc 3d": {"electrons_per_atom": 1.8, "centre_eV": -1.47, "lower_mark_eV": -4.4, "upper_mark_eV": -0.5}, "In 5s": {"electrons_per_atom": 1.4, "centre_eV": -6.11, "lower_mark_eV": -7.6, "upper_mark_eV": -3.1}, "In 5p": {"electrons_per_atom": 3.4, "centre_eV": -2.15, "lower_mark_eV": -4.4, "upper_mark_eV": -0.8}}, "states_at_the_fermi_level_per_eV_per_atom": 0.17, "mean_states_per_eV_per_atom_in_ranges_from_the_fermi_level": {"−1.5 to 0 eV": 0.58, "−0.3 to 0 eV": 0.14, "0 to 0.3 eV": 0.41, "0 to 1.5 eV": 0.95}, "shares_at_the_fermi_level_percent": {"Sc 3d": 71, "In 5p": 15, "the rest": 14}, "states_at_the_fermi_level_per_eV_per_atom_of_its_element": {"Sc 3d": 0.37, "In 5s": 0.001, "In 5p": 0.08}}, "ground_state": {"method": "r²SCAN", "program": "our DFT code", "energy_above_hull_meV_per_atom": 18, "magnetic_order": "none"}, "notes_on_the_results": {"notes": ["Within 1.5 eV of the Fermi level the density of states, per eV and atom and averaged over about 0.1 eV, is highest (1.30) at +0.85 eV. Within 1.5 eV of the Fermi level it is lowest (0.13) at −0.10 eV.", "The remaining notes are on the crystal's structure and ground state.", "Another structure of this formula, one from Alexandria in space group P6_3/mmc, lies 14 meV per atom below the crystal."]}, "run_times": {"this_property": ["Our DFT code, r²SCAN single point with density of states (9 atoms, 288 k-points, 1,815-point k-mesh for the density of states): 22 s on 16 vCPUs (Intel Xeon)."]}}